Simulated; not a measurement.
{"formula": "HfNbRu2", "space_group": "P4/mmm", "property": "relaxed structure and formation energy", "method": {"name": "r²SCAN", "program": "dft", "known_error": "On alloys and other crystals with few anions or none in our tests, it missed measured formation enthalpies by 0.05 eV per atom and volumes by 1.5% on average. Its competing phases and elements may have used any of our builds. Put on one zero, their energies agreed within 0.13 meV per atom in nine of ten, but about one magnetic run in fifty ended in another state."}, "notes": ["A learned potential took the relaxation's first steps, and DFT finished it. No distortion of lower symmetry was looked for, except any that an order of spins or orbitals brings, so the crystal may be unstable against one.", "The values with spin–orbit coupling rest on a further run, with no atom moved and the spins started along c. All the others leave it out.", "The hull is built from a list of measured and predicted phases of these elements, in the same method. Most of those were relaxed by a learned potential and then loosely by DFT, which in a few left the potential's cell as it was.", "In our tests the cohesive energies of 22 transition metals missed by 0.4 eV per atom on average, and a compound carries its elements' errors in proportion.", "The states at the Fermi level are averaged over about 0.1 eV.", "The formation energy is relative to hcp Hf, bcc Nb and hcp Ru."], "caution": "Some of these results are doubtful; see the notes after them.", "values": {"formation_energy_eV_per_atom": -0.52, "energy_above_hull_meV_per_atom": 66, "cohesive_energy_eV_per_atom": 6.87, "band_gap_eV": 0.0, "states_at_fermi_level_per_eV_per_atom": 0.83, "unenhanced_sommerfeld_coefficient_mJ_per_K2_per_mol_of_atoms": 1.95, "density_g_per_cm3": 12.07, "volume_Å3_per_atom": 16.29, "magnetic_order": "ferromagnetic", "kind_of_order_is_decided_in_this_method": false, "net_moment_μB_per_formula_unit": 0.27, "formation_energy_with_spin_orbit_eV_per_atom": -0.526, "band_gap_with_spin_orbit_eV": 0.0, "states_at_fermi_level_with_spin_orbit_per_eV_per_atom": 0.83, "dimensions_of_bonding": 3, "is_polar": false, "nearest_neighbours_Å": {"Hf–Ru": 2.77, "Nb–Ru": 2.77}, "neighbours": {"Hf": "8 Ru at 2.77 Å, 2 Hf at 3.17 Å and 4 Nb at 3.21 Å", "Nb": "8 Ru at 2.77 Å, 2 Nb at 3.17 Å and 4 Hf at 3.21 Å", "Ru": "4 Hf at 2.77 Å, 4 Nb at 2.77 Å and 6 Ru (2 at 3.17 and 4 at 3.21 Å)"}, "lowest_mixture_of_other_formulas": [{"formula": "NbRu", "space_group": "Immm", "share_of_atoms": 0.5, "formation_energy_eV_per_atom": -0.309, "structure_is_by_analogy": true}, {"formula": "HfRu", "space_group": "Pm-3m", "share_of_atoms": 0.5, "formation_energy_eV_per_atom": -0.864, "structure_is_from": "the Materials Project"}], "energy_above_that_mixture_meV_per_atom": 66}, "structure": {"cell": {"a": 4.535, "c": 3.167}, "sites": [["Hf", "1a", 0, 0, 0], ["Nb", "1c", 0.5, 0.5, 0], ["Ru", "2e", 0, 0.5, 0.5]], "relaxed_in": "r²SCAN", "before_relaxation": {"source": "a calculated one from the Alexandria database", "space_group": "P4/mmm", "cell": {"a": 4.576, "c": 3.162}, "sites": [["Hf", "1a", 0, 0, 0], ["Nb", "1c", 0.5, 0.5, 0], ["Ru", "2e", 0, 0.5, 0.5]]}}, "notes_on_the_results": {"notes": ["Another structure of this formula, one from the Materials Project in space group Fm-3m, lies 5 meV per atom below the crystal, which counts as a tie, and has nearly the same volume.", "The magnetic order is undecided, since the lowest states are too close to rank with confidence. DFT often gives a metal weak moments that the real one lacks, so this one's may not be real."]}, "run_times": {"relaxation_and_ground_state": ["The learned potential PET-MAD, first guess at the structure, which DFT may not use (4 atoms): 14 s on 4 vCPUs (AMD EPYC).", "r²SCAN single point, 11 runs: from 6 s (4 atoms, 504 k-points, light settings) to 51 s (8 atoms, 256 k-points, spin-polarised, light settings) on 4 vCPUs (Intel Xeon), summing to 4.2 min.", "r²SCAN relaxation (4 atoms, 512 k-points, spin-polarised, 4 steps): 98 s on 4 vCPUs (Intel Xeon).", "r²SCAN relaxation, 4 runs (4 atoms, 3,328 k-points): from 13 s (5 steps) to 21 s (spin-polarised, 4 steps) on 16 vCPUs (Intel Xeon), summing to 67 s.", "r²SCAN single point with band energies (4 atoms, 3,328 k-points, bands at 301 k-points, spin-polarised): 29 s on 16 vCPUs (Intel Xeon).", "r²SCAN single point with density of states (4 atoms, 2,662 k-points, spin-polarised): 18 s on 16 vCPUs (Intel Xeon).", "r²SCAN+SOC single point with density of states (4 atoms, 2,662 k-points): 38 s on 16 vCPUs (Intel Xeon).", "Together these used 65 vCPU-minutes."]}}